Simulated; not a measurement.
{"formula": "Y2Rh3Ga5", "space_group": "Ibam", "property": "Bader charges", "method": {"name": "r²SCAN, with Bader's analysis of the density", "program": "our DFT code", "known_error": "In our tests on over 100 crystals, our DFT code's and VASP's mean charges of an element differed by 0.01 e in the median, and by about 0.3 e at most, in perchlorates, where our DFT code's match a calculation with all the electrons."}, "notes": ["Sites are numbered by element in the order of the structure's list, and are given only where an element's atoms differ by 0.05 e or more.", "A Bader charge is not an oxidation state: in a salt it's usually smaller, and in an alloy it also counts how the atoms share the space.", "Our own script averages the atoms' charges, and gives any maximum of the density on a bond between two like atoms of a non-metal or metalloid to those atoms.", "Electrons between the atoms, as in an electride, count as an atom's unless the density has a maximum there."], "values": {"mean_charges_e": {"Y": 1.74, "Rh": -1.11, "Ga": -0.03}, "charges_of_unlike_sites_e": {"Rh1": -0.85, "Rh2": -1.24, "Ga1": 0.13, "Ga2": -0.03, "Ga3": -0.11}, "mean_basin_volumes_Å3": {"Y": 15.5, "Rh": 21.0, "Ga": 16.4}}, "structure": {"cell": {"a": 9.813, "b": 12.727, "c": 5.647}, "sites": [["Y", "8j", 0.227, 0.3601, 0], ["Rh", "4a", 0, 0, 0.25], ["Rh", "8j", 0.0879, 0.6491, 0], ["Ga", "4b", 0.5, 0, 0.25], ["Ga", "8g", 0, 0.2037, 0.25], ["Ga", "8j", 0.1758, 0.0887, 0]], "relaxed_in": "r²SCAN", "starting_structure": "a calculated one from the Open Quantum Materials Database"}, "ground_state": {"method": "r²SCAN", "program": "our DFT code", "energy_above_hull_meV_per_atom": 0, "magnetic_order": "none"}, "run_times": {"this_property": ["Our DFT code, r²SCAN single point with Bader charges (20 atoms, 288 k-points): 29 s on 16 vCPUs (AMD EPYC)."]}}